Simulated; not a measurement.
{"formula": "PNF2", "space_group": "Cmc2_1", "property": "surface energy and band edges", "of": {"face": "(0 1 0)", "termination": "2 F, with P at 0.95 Å beneath it as cut"}, "method": {"name": "r²SCAN+rVV10 on a slab, with HSE06 for the band edges that are marked so", "program": "dft", "known_error": "In our tests on ten faces, ionisation energies were on average 0.4 eV off in HSE06 and 0.8 in r²SCAN, and up to 1.1 and 1.7 too low (MgO), and seven faces' affinities 0.3 and 0.4 eV off on average, and up to 0.9 and 1.2; the surface energy is untested."}, "notes": ["Layers, chains or molecules can stay where the learned potential left them, with forces under the limit, so the outer atoms' moves are unsure.", "The cut isn't flat, but goes round some atoms.", "The cut breaks no bond between nearest neighbours.", "The slab is bare and stoichiometric. A learned potential (PET-OMat) chose its cut and starting positions, from which r²SCAN+rVV10 relaxed it, with its middle held. A reconstruction may have been missed.", "The remaining notes are on the crystal's structure and ground state.", "The gap of a halide in r²SCAN+rVV10 is typically 25 to 35% too narrow, by our tests."], "caution": "Some of these results are doubtful; see the notes after them.", "values": {"surface_energy_J_per_m2": 0.13, "ionisation_energy_eV": 7.96, "electron_affinity_eV": 1.43, "ionisation_energy_hse06_eV": 8.73, "electron_affinity_hse06_eV": 1.07, "gap_at_face_eV": 6.54, "tensile_surface_stress_averaged_over_directions_N_per_m": 0.0, "outer_atoms_move_out_from_slab_middle_A": {"F": -0.02}}, "structure": {"cell": {"a": 8.373, "b": 5.143, "c": 4.907}, "sites": [["P", "4a", 0, 0.144, 0], ["N", "4a", 0, 0.0999, 0.3135], ["F", "8b", 0.1399, 0.3279, 0.9304]], "relaxed_in": "r²SCAN+rVV10", "starting_structure": "a calculated one from the Materials Project", "slab": {"atoms": 56, "thickness_A": 18.0, "surface_cell": {"a": 4.91, "b": 8.37, "gamma": 90.0}}}, "ground_state": {"method": "r²SCAN+rVV10", "program": "dft", "energy_above_hull_meV_per_atom": 0, "magnetic_order": "none"}, "notes_on_the_results": {"notes": ["The gap is wider than any in our tests, so the band edges may be off by more than in those."]}, "run_times": {"this_property": ["The learned potential PET-OMat, first guess at the structure, which DFT may not use (8 atoms): 10 s on 4 vCPUs (AMD EPYC).", "The learned potential PET-OMat, screening and relaxations of candidate slabs, 3 runs (at most 128 atoms): from 60 s (1 face) to 4.8 min (12 faces) on 16 vCPUs, summing to 7.1 min.", "r²SCAN+rVV10 relaxation in a fixed cell, 6 runs (cell with vacuum): from 9 s (24 atoms, 16 k-points, 6 steps) to 22 s (56 atoms, 8 k-points, 6 steps) on 16 vCPUs (AMD EPYC), summing to 86 s.", "r²SCAN+rVV10 single point, 7 runs: from 12 s (8 atoms, 120 k-points) to 31 s (24 atoms, 20 k-points, cell with vacuum) on 4 vCPUs (Intel Xeon), summing to 2.2 min.", "r²SCAN+rVV10 single point, 5 runs (cell with vacuum): from 7 s (24 atoms, 25 k-points) to 24 s (40 atoms, 20 k-points) on 16 vCPUs, summing to 76 s.", "r²SCAN+rVV10 single point with band energies, 3 runs (cell with vacuum): from 24 s (40 atoms, 25 k-points, bands at 28 k-points) to 69 s (56 atoms, 15 k-points, bands at 22 k-points) on 16 vCPUs, summing to 2.0 min.", "r²SCAN+rVV10 single point with band energies, 2 runs (8 atoms, bands at 1 k-point): 11 s (64 k-points) and 11 s (105 k-points) on 4 vCPUs (Intel Xeon).", "HSE06 single point with band energies (8 atoms, 64 k-points, bands at 2 k-points): 7 s on 16 vCPUs (Intel Xeon 6975P-C).", "HSE06 single point, 3 runs (cell with vacuum): from 14 s (24 atoms, 9 k-points) to 34 s (40 atoms, 6 k-points) on 16 vCPUs, summing to 74 s.", "Together these used 3.7 vCPU-hours.", "These runs were for 3 cuts of its faces together."]}}